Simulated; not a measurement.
{"formula": "Na(NH3)2NH2", "space_group": "C222_1", "property": "electric field gradients and quadrupole couplings", "method": {"name": "r²SCAN+rVV10", "program": "dft", "known_error": "In our tests on 74 crystals, 83 quadrupole couplings of various elements lay typically 10% from the measured ones, and within 25% four times in five, though small ones can be far off."}, "notes": ["The gradients are for atoms at rest. Vzz is the tensor's principal value of largest size. A coupling is the size of eQVzz/h, for the isotope's tabulated quadrupole moment Q (Stone, IAEA, INDC(NDS)-0833, 2021). A site's number counts its element's sites in the structure's order.", "Our tests had no ²H, and no ¹⁴N in a molecule. Where water or a CH₃, NH₃ or NH₄ group turns, a measured coupling is an average, and can be far smaller.", "The remaining notes are on the crystal's structure and ground state.", "The gap in r²SCAN+rVV10 is typically 20 to 30% too narrow, by our tests."], "caution": "Some of these results are doubtful; see the notes after them.", "structure": {"cell": {"a": 6.42, "b": 10.001, "c": 5.831}, "sites": [["Na", "4b", 0, 0.0694, 0.25], ["N", "4a", 0.718, 0, 0], ["N", "8c", 0.2276, 0.1716, 0.9559], ["H", "8c", 0.1229, 0.3506, 0.5012], ["H", "8c", 0.1177, 0.4924, 0.8646], ["H", "8c", 0.2213, 0.1475, 0.7856], ["H", "8c", 0.2176, 0.2741, 0.9652]], "relaxed_in": "r²SCAN+rVV10", "starting_structure": "a guess, made by putting other elements into another crystal's structure, and relaxing or resizing it with learned potentials"}, "values": {"sites": {"Na": {"Vzz_1e21_V_per_m2": 1.67, "asymmetry": 0.5, "Vzz_axis": "along b", "isotope": "23Na", "quadrupole_coupling_size_MHz": 4.21, "highest_NQR_line_MHz": 2.19}, "N1": {"Vzz_1e21_V_per_m2": -7.17, "asymmetry": 0.82, "isotope": "14N", "quadrupole_coupling_size_MHz": 3.54, "highest_NQR_line_MHz": 3.38}, "N2": {"Vzz_1e21_V_per_m2": -7.2, "asymmetry": 0.14, "isotope": "14N", "quadrupole_coupling_size_MHz": 3.56, "highest_NQR_line_MHz": 2.79}, "H1": {"Vzz_1e21_V_per_m2": 3.59, "asymmetry": 0.11, "isotope": "2H", "quadrupole_coupling_size_MHz": 0.248, "highest_NQR_line_MHz": 0.192}, "H2": {"Vzz_1e21_V_per_m2": 3.86, "asymmetry": 0.12, "isotope": "2H", "quadrupole_coupling_size_MHz": 0.266, "highest_NQR_line_MHz": 0.208}, "H3": {"Vzz_1e21_V_per_m2": 3.33, "asymmetry": 0.1, "isotope": "2H", "quadrupole_coupling_size_MHz": 0.23, "highest_NQR_line_MHz": 0.178}, "H4": {"Vzz_1e21_V_per_m2": 3.08, "asymmetry": 0.12, "isotope": "2H", "quadrupole_coupling_size_MHz": 0.213, "highest_NQR_line_MHz": 0.166}}}, "ground_state": {"method": "r²SCAN+rVV10", "program": "dft", "energy_above_hull_meV_per_atom": 1, "magnetic_order": "none"}, "notes_on_the_results": {"notes": ["Where the asymmetry is near 1, Vzz's sign and axis say little."]}, "run_times": {"this_property": ["r²SCAN+rVV10 single point with electric field gradients (24 atoms, 192 k-points): 7 s on 16 vCPUs (Intel Xeon)."]}}